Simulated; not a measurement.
{"formula": "CoCr2Se4", "space_group": "C2/m", "property": "electronic permittivity and Born charges", "method": {"name": "HSE06 perturbation theory, with the ions held, on the structure from r²SCAN, in its magnetic order", "program": "dft", "known_error": "In our tests of HSE06 on 15 magnetic insulators, beside four in which it gave no value or didn't finish, the electronic permittivity was typically 6% from the measured one, and no crystal's mean error was much over 10%, except in two compounds of Eu, whose values were 20 and 51% too high."}, "notes": ["The structure's stability wasn't tested in HSE06.", "The remaining notes are on the crystal's structure and ground state.", "A real form can lie above another if it is made at high pressure or temperature. DFT can also misrank two forms, as r²SCAN puts rutile above anatase, and hcp Co above bcc.", "r²SCAN's large moments can open a gap in a chalcogenide or pnictide of Fe, Co or Ni that is really a metal, as FeSe is, though a real gap may also be over twice as wide.", "r²SCAN can choose the wrong magnetic order, or give one to a crystal that really has none."], "caution": "Some of these results are doubtful; see the notes after them.", "values": {"electronic_permittivity": null, "refractive_index": null, "principal_refractive_indices": null, "birefringence": null, "reflectance_below_the_gap": null, "electronic_polarisability_Å3_per_formula_unit": null, "electronic_permittivity_tensor": null, "born_charges_e": null}, "structure": {"cell": {"a": 13.138, "b": 3.648, "c": 6.287, "beta": 118.1}, "sites": [["Co", "2a", 0, 0, 0], ["Cr", "4i", 0.2563, 0, 0.2748], ["Se", "4i", 0.1212, 0, 0.4528], ["Se", "4i", 0.3663, 0, 0.0283]], "relaxed_in": "r²SCAN", "starting_structure": "a calculated one from the Materials Project"}, "ground_state": {"method": "r²SCAN", "program": "dft", "energy_above_hull_meV_per_atom": 35, "magnetic_order": "antiferromagnetic"}, "notes_on_the_results": {"notes": ["The numbers that follow are only as calculated, and are too unsure to count as results. The response to a field didn't converge with the k-points of our usual mesh, and a run on a finer one gave no result.", "Electronic permittivity ε∞, with the ions held: 12.00 along b, and from 10.13 to 11.04 in the plane of a and c, with a mean of 11.06. Well below the gap and above the vibrations, the mean gives a refractive index of 3.325, and the birefringence is 0.280.", "Born charges in e, as means over directions: Co +2.44 (principal values +1.17, +2.52 and +3.64), Cr +2.10 (principal values +0.86, +2.66 and +2.78), Se1 −1.27 (principal values −1.89, −1.26 and −0.65), Se2 −2.05 (principal values −2.77, −1.90 and −1.49).", "Where the gap without exact exchange is narrow or closed, as it is here, HSE06's electronic permittivity can be far off.", "The remaining notes are on the crystal's structure and ground state.", "The crystal lies 35 meV per atom above another structure of this formula, one from our own calculations in space group Fd-3m."]}, "run_times": {"this_property": ["HSE06 single point (14 atoms, 36 k-points, spin-polarised): 75 s on 16 vCPUs (Intel Xeon).", "HSE06 DFPT permittivity and Born charges with their ground state (14 atoms, 36 k-points, spin-polarised): 52 min on 32 vCPUs (AMD EPYC).", "PBEsol+U single point, 12 runs (14 atoms, spin-polarised): from 8 s (25 k-points, light settings) to 38 s (40 k-points) on 4 vCPUs (AMD EPYC), summing to 4.4 min.", "PBEsol+U single point (14 atoms, 180 k-points, spin-polarised): 12 s on 16 vCPUs (AMD EPYC).", "PBEsol+U search for the lowest filling of the orbitals, 2 runs (14 atoms, 15 k-points, spin-polarised, light settings): 8 to 37 s each on 4 vCPUs (AMD EPYC).", "PBEsol+U single point with band energies, 3 runs (14 atoms, 180 k-points, spin-polarised): from 14 s (bands at 30 k-points) to 29 s (bands at 158 k-points) on 16 vCPUs (AMD EPYC), summing to 65 s.", "HSE06 DFPT permittivity and Born charges with their ground state, unfinished (14 atoms, 135 k-points, spin-polarised): 10 h on 32 vCPUs (AMD EPYC).", "Together these used 349 vCPU-hours."]}}